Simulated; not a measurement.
{"title": "Ligand's substitution by a radical, on α-cristobalite SiO₂(101) with 4.9 single silanols per nm²: first SiH(NMe₂)₃ binds at O–H and loses NMe₂ as HNMe₂; and in this step the radical OH replaces the grafted group's NMe₂, which leaves as a radical", "sort": "ligand's substitution by a radical", "process": "Steps of this sort occur in a plasma's half-cycle of atomic layer deposition. These molecules and this surface are one of many combinations that were calculated for comparison, and need not be a working process.", "equation": "O–SiH(NMe₂)₂* + OH → O–SiH(NMe₂)(OH)* + NMe₂", "notation": "A star marks what is bound to the surface. The atoms before a grafted atom count the surface's hydrogens that its ligands have taken, and it may be bonded to more. NMe₂ is dimethylamido.", "surface": "α-cristobalite SiO₂(101) with 4.9 single silanols per nm², carrying the product of O–H* + SiH(NMe₂)₃ → O–SiH(NMe₂)₂* + HNMe₂. Its Si atom is bonded to one O of the face's own", "molecules": ["SiH(NMe₂)₃, tris(dimethylamino)silane (3DMAS)", "OH, hydroxyl radical"], "series": [{"series": "on α-cristobalite SiO₂(101) with 4.9 single silanols per nm²: first SiHL₃ binds at O–H and loses L as HL; and in this step the radical OH replaces the grafted group's L, which leaves as a radical", "what_changes": "the ligand L", "here": "NMe₂"}, {"series": "on α-cristobalite SiO₂(101) with 4.9 single silanols per nm²: first a precursor of Si binds at O–H and loses NMe₂ as HNMe₂; and in this step the radical OH replaces the grafted group's NMe₂, which leaves as a radical", "what_changes": "the rest of the precursor", "here": "SiH(NMe₂)₃"}, {"series": "on α-cristobalite SiO₂(101) with 4.9 single silanols per nm²: first SiH(NMe₂)₃ binds at O–H and loses NMe₂ as HNMe₂; and in this step the radical OH replaces the grafted group's L, which leaves as a radical", "what_changes": "which ligand L reacts", "here": "NMe₂"}, {"series": "on α-cristobalite SiO₂(101) with 4.9 single silanols per nm²: first SiH(NMe₂)₃ binds at O–H and loses NMe₂ as HNMe₂; and in this step the radical R replaces the grafted group's NMe₂, which leaves as a radical", "what_changes": "the radical R", "here": "OH"}], "method": {"slab": "The slab was cut from the bulk crystal, with two sheets of tetrahedra. Its lowest layers are held at the bulk's places, and their cut bonds are capped with H. Its top was annealed with the learned potential PET-MAD-S 1.6, and r²SCAN+rVV10 then chose among several forms. The cell has r²SCAN+rVV10's own lattice constants. For this record DFT relaxed all but the 40 held atoms of the slab's 131 (Si₃₃C₄H₂₈N₂O₆₄), in a periodic cell of 12.86 by 12.86 Å at 99° (1.63 nm²) that is 25 Å high. Any DFT that went into making the slab beforehand, as for its lattice constants, was done in our DFT code, another plane-wave PAW code.", "dft": "Plane-wave PAW DFT in VASP 6.6.1, with a cutoff of 500 eV, the Γ point alone, Gaussian smearing of 0.01 eV and a dipole correction. Each gas is one molecule in a box, at the same cutoff. The PAW datasets are VASP's C_GW_new, H_GW, N_GW_new, O_GW_new and Si, whose projectors are applied in real space on slabs. Structures were converged on r²SCAN+rVV10's own forces, to 0.03 eV/Å unless a doubt says otherwise, by our optimiser, in which a learned potential only chooses the next point. Each energy is then a single point from a fresh start, with its total moment held at a whole number. Where a closed shell on a slab had orbitals that polarise easily, or a narrow gap, a start with opposed moments was tried too, and a triplet if that won, if the gap was narrow or, in r²SCAN+rVV10, if one atom had filled and empty levels close together. A molecule with a small gap was tried at other total moments. Other methods began from r²SCAN+rVV10's moments, and on a slab kept an open shell's total. The lowest state is given, and that search can miss a lower one. The values in HSE06-D3(BJ), rev-vdW-DF2 and RPBE are such single points on r²SCAN+rVV10's structures, and not those methods' own minima or saddles. RPBE has no dispersion term, so can put a state that dispersion binds, as it does a large adsorbed molecule, far too high. Short launches in RPBE start each run, seed its spins, and print the charges of r²SCAN+rVV10's orbitals, which they then hold still. Their energies and forces, of which VASP can warn, aren't used.", "search": "Paths were searched with the potential PET-MAD (PET-MAD-S 1.6, learned from r²SCAN without spin), with D3(BJ) added. From 2 choices of reacting atoms it relaxed 215 poses with the bonds half made, tried to climb from 32 of them to saddles, and drove the bonds from 20 other starts, and found 11 paths, repeats included. One of the lowest paths was then tried in DFT. Each saddle has a negative curvature in DFT, and was followed down on both sides. A lower path, or another reaction altogether, may exist. Any barrier between the gas and the path's start wasn't searched for in DFT.", "clusters": "A value “on a cluster” is the slab's in HSE06-D3(BJ), plus the named method's less HSE06-D3(BJ)'s on C2H11N2O2Si, which is cut from each structure around the reacting atoms, with H on its 3 cut bonds. A gas is its own cluster. Those runs are PySCF's, all-electron and scalar-relativistic (X2C), with density fitting and no counterpoise correction. The functionals are in x2c-TZVPPall with added diffuse functions, and the VV10 and rVV10 terms are evaluated on densities that were converged without them. CCSD(T) is on restricted Hartree–Fock orbitals in x2c-TZVPPall, with a frozen core, and without the empty natural orbitals that MP2 and HSE06 hardly fill. MP2 adds those orbitals and the step to x2c-QZVPPall with diffuse functions, without extrapolating. Whatever the cluster leaves out, such as most of a molecule's binding by dispersion, stays the hybrid's. As a test of the cut, the change from r²SCAN+rVV10 to HSE06-D3(BJ) in the barrier differs by 0.04 eV between cluster and slab, or 19% of that value. In six other cases, ωB97M-V's values on a cluster lay a mean 0.07 eV (6%) from its values on the whole slab in our DFT code, mostly binding more, and 0.19 eV (25%) for one adsorption.", "zero_point_terms": "They are harmonic, from the vibrations of 15 atoms at and around the reacting bonds, with all the others held. Each is for r²SCAN+rVV10's own states, and needn't suit a method whose value is between others. DFT's are from central differences of 0.03 Å, which soften the turning of an X–H, so that a free H₂'s or HF's reads up to about 200i cm⁻¹. "}, "known_errors": ["This sort of step hasn't been checked against measurements. Where 17 of our saddles' energies from the gas were set against experiments, mostly for small molecules on silicon and metals, r²SCAN+rVV10 was off by 0.38 eV on average (70% of their mean size), and too low in 16. On the same structures the error was 0.30 eV (55%) in rev-vdW-DF2, 0.28 eV (51%) in RPBE. These checks, and any counts of repeated searches, are from calculations in our DFT code, another code. On our DFT code's structures for 81 cases, VASP's barriers and energies differed from that code's by a mean 0.016 eV in r²SCAN+rVV10 (1.4% of their mean size), by 0.009 eV or less in HSE06-D3(BJ) and RPBE (under 1%), and by 0.031 eV in rev-vdW-DF2 (3%). In the 38 quickest of 64 cases that were repeated whole, r²SCAN+rVV10's values differed by a median 0.013 eV (1%). But three of those searches ended with another path or site, and had values up to fourfold, or 1.5 eV, apart.", "In 97 random steps of this kind, searched with one potential, a second search with twice the tries found a path more than 0.1 eV lower, or one with no barrier, in 16, where barriers averaged 0.9 eV. Three slower ones hadn't ended, and neither search can find a mechanism that wasn't among its routes.", "In our DFT code, a finer k-mesh moved barriers and reaction energies by under 0.01 eV on average (under 1%), and by 0.17 eV at most.", "Energies are electronic ones, extrapolated to no smearing, with no zero-point, thermal or entropy terms and no spin–orbit coupling. They hold for this slab and coverage, and the slab's size wasn't varied for this case."], "doubts": ["Some of these results are doubtful; see the notes after them."], "reacting_bonds": {"site_and_mechanism": "at the grafted Si", "bonds_to_form": ["Si112–O132"], "bonds_to_break": ["Si112–N124"]}, "outcome": "One saddle was found on the path. The path's largest rise is from the path's end to the products apart.", "values": [{"quantity": "barrier", "definition": "The energy of the saddle less that of the adsorbed complex. The path itself starts 0.16 eV above the latter, and no barrier between those two was calculated.", "eV": {"r²SCAN+rVV10": 0.23, "CCSD(T) on a cluster": 0.25, "HSE06-D3(BJ)": 0.26, "rev-vdW-DF2": 0.25, "RPBE": 0.24, "ωB97M-V on a cluster": 0.23}, "agreement": "The slab's 3 methods with dispersion span 0.03 eV, or 13% of r²SCAN+rVV10's value.", "zero_point_term_to_add_eV": {"r²SCAN+rVV10": -0.04}}, {"quantity": "saddle's energy from the gas", "definition": "The energy of the saddle less that of the reactants apart. It's negative where the saddle lies below the gas's level.", "eV": {"r²SCAN+rVV10": -1.83, "CCSD(T) on a cluster": -1.56, "HSE06-D3(BJ)": -1.62, "rev-vdW-DF2": -1.76, "RPBE": -1.28, "ωB97M-V on a cluster": -1.63}, "agreement": "The slab's 3 methods with dispersion agree on the sign, and span 0.21 eV, or 11% of r²SCAN+rVV10's value. RPBE, without dispersion, has the same sign as r²SCAN+rVV10.", "zero_point_term_to_add_eV": {"r²SCAN+rVV10": 0.08}}, {"quantity": "reverse barrier", "definition": "The energy of the saddle less that of the path's end.", "eV": {"r²SCAN+rVV10": 0.45, "CCSD(T) on a cluster": 0.56, "HSE06-D3(BJ)": 0.55, "rev-vdW-DF2": 0.46, "RPBE": 0.74, "ωB97M-V on a cluster": 0.52}, "agreement": "The slab's 3 methods with dispersion span 0.10 eV, or 22% of r²SCAN+rVV10's value.", "zero_point_term_to_add_eV": {"r²SCAN+rVV10": 0.02}}, {"quantity": "largest rise", "definition": "Each method's own largest rise from one state to a later one, between the reactants and the products, among the states that it calculated. In r²SCAN+rVV10 it's from the path's end to the products apart.", "eV": {"r²SCAN+rVV10": 0.73, "CCSD(T) on a cluster": 0.72, "HSE06-D3(BJ)": 0.74, "rev-vdW-DF2": 0.72, "RPBE": 0.24, "ωB97M-V on a cluster": 0.73}, "agreement": "The slab's 3 methods with dispersion span 0.02 eV, or 3% of r²SCAN+rVV10's value.", "zero_point_term_to_add_eV": {"r²SCAN+rVV10": -0.06}}, {"quantity": "adsorption energy, with the surface already a radical", "definition": "The energy of the adsorbed complex less that of the reactants apart. In that state the surface already has unpaired spins, so the gas isn't merely adsorbed. Only places near the reacting sites were searched.", "eV": {"r²SCAN+rVV10": -2.05, "CCSD(T) on a cluster": -1.81, "HSE06-D3(BJ)": -1.87, "rev-vdW-DF2": -2.01, "RPBE": -1.51, "ωB97M-V on a cluster": -1.86}, "agreement": "The slab's 3 methods with dispersion agree on the sign, and span 0.18 eV, or 9% of r²SCAN+rVV10's value. RPBE, without dispersion, has the same sign as r²SCAN+rVV10.", "zero_point_term_to_add_eV": {"r²SCAN+rVV10": 0.12}}, {"quantity": "reaction energy", "definition": "The energy of the products apart less that of the reactants apart. It's negative where the step releases energy. The surface after was relaxed from this path's end, and may not be in its lowest form.", "eV": {"r²SCAN+rVV10": -1.55, "CCSD(T) on a cluster": -1.39, "HSE06-D3(BJ)": -1.43, "rev-vdW-DF2": -1.5, "RPBE": -1.85, "ωB97M-V on a cluster": -1.43}, "agreement": "The slab's 3 methods with dispersion agree on the sign, and span 0.12 eV, or 8% of r²SCAN+rVV10's value. RPBE, without dispersion, has the same sign as r²SCAN+rVV10.", "zero_point_term_to_add_eV": {"r²SCAN+rVV10": 0.01}}, {"quantity": "reaction energy to the lowest product found", "definition": "The same equation's energy, to the lowest product of a separate search over sites and conformers, which a learned potential proposed and DFT relaxed. No path to that product was calculated. This case's series take this value. Its route or site, before it relaxed: at the grafted Si. In it Si112 is bonded to H113, O104, O132 and N124; O132 is bonded to H133 and Si112.", "eV": {"r²SCAN+rVV10": -1.64, "HSE06-D3(BJ)": -1.51, "rev-vdW-DF2": -1.58, "RPBE": -1.9}, "agreement": "The slab's 3 methods with dispersion agree on the sign, and span 0.13 eV, or 8% of r²SCAN+rVV10's value. RPBE, without dispersion, has the same sign as r²SCAN+rVV10."}, {"quantity": "reaction energy before anything leaves", "definition": "The energy of the path's end less that of the reactants apart.", "eV": {"r²SCAN+rVV10": -2.28, "CCSD(T) on a cluster": -2.12, "HSE06-D3(BJ)": -2.17, "rev-vdW-DF2": -2.22, "RPBE": -2.02, "ωB97M-V on a cluster": -2.15}, "agreement": "The slab's 3 methods with dispersion agree on the sign, and span 0.11 eV, or 5% of r²SCAN+rVV10's value. RPBE, without dispersion, has the same sign as r²SCAN+rVV10.", "zero_point_term_to_add_eV": {"r²SCAN+rVV10": 0.06}}, {"quantity": "desorption energy of what leaves", "definition": "The energy of the products apart less that of the path's end. It includes the surface's relaxation afterwards, and no barrier to it was searched for.", "eV": {"r²SCAN+rVV10": 0.73, "CCSD(T) on a cluster": 0.72, "HSE06-D3(BJ)": 0.74, "rev-vdW-DF2": 0.72, "RPBE": 0.17, "ωB97M-V on a cluster": 0.73}, "agreement": "The slab's 3 methods with dispersion agree on the sign, and span 0.02 eV, or 3% of r²SCAN+rVV10's value. RPBE, without dispersion, has the same sign as r²SCAN+rVV10.", "zero_point_term_to_add_eV": {"r²SCAN+rVV10": -0.06}}], "rate_constants": {"about": "log₁₀ of rates in s⁻¹ over one saddle at one site, by harmonic transition-state theory. Each takes its method's energies, and r²SCAN+rVV10's quantum vibrations of the atoms that the zero-point terms cover, with those under 50 cm⁻¹ raised to that. The spread is that of the methods with dispersion. It isn't the whole error, since tunnelling, other paths, anharmonic motion and the other atoms' entropy are left out. None is given where a barrier is too low for the theory, or from a molecule that the method binds by under 3kT. They haven't been checked against measurements, and aren't rates of growth or etching.", "tables": [{"of": "From the adsorbed complex over the saddle. The molecule can desorb instead, so this doesn't rank gases by how readily they react. The products lie above this saddle, so the whole step can be far slower.", "rates": [{"celsius": 100, "log10_per_second": {"r²SCAN+rVV10": 10.3, "CCSD(T) on a cluster": 10.0, "HSE06-D3(BJ)": 9.9, "rev-vdW-DF2": 10.0, "RPBE": 10.2, "ωB97M-V on a cluster": 10.2}, "spread_in_decades": 0.4}, {"celsius": 200, "log10_per_second": {"r²SCAN+rVV10": 10.9, "CCSD(T) on a cluster": 10.7, "HSE06-D3(BJ)": 10.6, "rev-vdW-DF2": 10.7, "RPBE": 10.8, "ωB97M-V on a cluster": 10.9}, "spread_in_decades": 0.3}, {"celsius": 300, "log10_per_second": {"r²SCAN+rVV10": 11.3, "CCSD(T) on a cluster": 11.1, "HSE06-D3(BJ)": 11.1, "rev-vdW-DF2": 11.1, "RPBE": 11.2, "ωB97M-V on a cluster": 11.3}, "spread_in_decades": 0.2}, {"celsius": 400, "log10_per_second": {"r²SCAN+rVV10": 11.6, "CCSD(T) on a cluster": 11.5, "HSE06-D3(BJ)": 11.4, "rev-vdW-DF2": 11.5, "RPBE": 11.5, "ωB97M-V on a cluster": 11.6}, "spread_in_decades": 0.2}]}, {"of": "Backwards from the path's end over the saddle. The molecule can desorb instead, so this doesn't rank gases by how readily they react.", "rates": [{"celsius": 100, "log10_per_second": {"r²SCAN+rVV10": 5.5, "CCSD(T) on a cluster": 4.1, "HSE06-D3(BJ)": 4.1, "rev-vdW-DF2": 5.4, "RPBE": 1.5, "ωB97M-V on a cluster": 4.5}, "spread_in_decades": 1.4}, {"celsius": 200, "log10_per_second": {"r²SCAN+rVV10": 6.8, "CCSD(T) on a cluster": 5.7, "HSE06-D3(BJ)": 5.7, "rev-vdW-DF2": 6.7, "RPBE": null, "ωB97M-V on a cluster": 6.1}, "spread_in_decades": 1.1}, {"celsius": 300, "log10_per_second": {"r²SCAN+rVV10": 7.7, "CCSD(T) on a cluster": 6.8, "HSE06-D3(BJ)": 6.8, "rev-vdW-DF2": 7.6, "RPBE": null, "ωB97M-V on a cluster": 7.1}, "spread_in_decades": 0.9}, {"celsius": 400, "log10_per_second": {"r²SCAN+rVV10": 8.3, "CCSD(T) on a cluster": 7.5, "HSE06-D3(BJ)": 7.5, "rev-vdW-DF2": 8.2, "RPBE": null, "ωB97M-V on a cluster": 7.8}, "spread_in_decades": 0.8}]}]}, "notes": ["HSE06-D3(BJ)'s exact exchange is on VASP's coarser grid (PRECFOCK = Fast). "], "states": {"about": "All of these are r²SCAN+rVV10's, unless a key names another method. An atom's number is its place in the cell, and a bonded neighbour is any atom within about 1.3 times the sum of the covalent radii, which at a saddle can be a mere contact. Energies count from the surface before the step, with any arriving gas far away. An imaginary wavenumber is from DFT's curvature along a direction that the optimiser's model gave, so its size is roughly a lower limit. Stiff vibrations are the harmonic ones above 1300 cm⁻¹, of the atoms around the reacting bonds alone. An atom's moment is that within its Voronoi cell. A slab's gap and edges are those of the whole thin slab at its k-points, surface states and underside included, so they aren't the material's own. Where a molecule has no bound empty level, its LUMO is a state of its box. The dipole is the whole cell's, and is positive where its positive end is on top. Bader's charges are from VASP's smooth valence density, in basins that critic2 found, and in tests lay up to 0.23 e from those of our DFT code (about 6% of Si's, and 10% of H's). ", "in_order": [{"state": "the surface before the step", "is": "a minimum", "lengths_Å": {"Si112–N124": 1.69}, "bonded_neighbours_Å": {"Si112": "H113 1.48, O104 1.63, N124 1.69, N115 1.76", "N124": "C123 1.45, C125 1.45, Si112 1.69"}, "bader_charges_e": {"Si112": 3.01, "N124": -1.58}, "gap_eV": {"r²SCAN+rVV10": 4.43, "HSE06-D3(BJ)": 5.27}, "band_edges_from_the_vacuum_eV": {"r²SCAN+rVV10": {"highest_filled": -5.45, "lowest_empty": -1.02}, "HSE06-D3(BJ)": {"highest_filled": -6.13, "lowest_empty": -0.86}}, "dipole_e_Å": 0.43}, {"state": "the arriving gas", "is": "a molecule of HO", "stiff_vibrations_per_cm": [3693], "bonded_neighbours_Å": {"O132": "H133 0.97"}, "bader_charges_e": {"O132": -0.61}, "moments_muB": {"molecule": 1.0, "O132": 0.95}, "homo_lumo_gap_eV": {"r²SCAN+rVV10": 2.33, "HSE06-D3(BJ)": 4.09}}, {"state": "the adsorbed complex", "is": "a minimum off the path, the lowest that was found with the gas whole, which may lie at another site", "energy_eV": -2.05, "lengths_Å": {"O132–Si112": 1.77, "O132–H101": 1.72}, "bonded_neighbours_Å": {"H101": "O98 0.98", "Si112": "H113 1.48, O104 1.67, O132 1.77, N115 1.71, N124 2.10", "O132": "H133 0.96, Si112 1.77"}, "bader_charges_e": {"H101": 0.71, "Si112": 3.04, "O132": -1.43, "sum over the atoms from the gas": -0.8}, "moments_muB": {"cell": 1.0, "N124": 0.78}, "gap_eV": {"r²SCAN+rVV10": 1.32, "HSE06-D3(BJ)": 2.37}, "dipole_e_Å": 0.51}, {"state": "the path's start", "is": "a minimum", "energy_eV": -1.9, "lengths_Å": {"Si112–O132": 1.71, "Si112–N124": 2.08}}, {"state": "the saddle", "is": "a saddle", "energy_eV": -1.83, "lengths_Å": {"Si112–O132": 1.69, "Si112–N124": 2.41}, "angles_deg": {"N124–Si112–O132": 166}, "bonded_neighbours_Å": {"Si112": "H113 1.48, O104 1.62, O132 1.69, N115 1.76", "N124": "C125 1.44, C123 1.44", "O132": "H133 0.96, Si112 1.69"}, "bader_charges_e": {"Si112": 3.03, "N124": -0.94, "O132": -1.45}, "moments_muB": {"cell": 1.0, "N124": 0.79}, "gap_eV": {"r²SCAN+rVV10": 2.62, "HSE06-D3(BJ)": 3.69}, "dipole_e_Å": 0.67}, {"state": "the path's end", "is": "a minimum", "energy_eV": -2.28, "lengths_Å": {"Si112–O132": 1.64, "Si112–N124": 4.45}, "bonded_neighbours_Å": {"Si112": "H113 1.48, O104 1.61, O132 1.64, N115 1.72", "N124": "C123 1.43, C125 1.43", "O132": "H133 0.97, Si112 1.64"}, "bader_charges_e": {"Si112": 3.05, "N124": -0.9, "O132": -1.49}, "moments_muB": {"cell": 1.0, "N124": 0.81}, "gap_eV": {"r²SCAN+rVV10": 2.43, "HSE06-D3(BJ)": 3.52}, "dipole_e_Å": 0.7}, {"state": "the surface after the step", "is": "a minimum", "lengths_Å": {"Si112–O132": 1.64}, "stiff_vibrations_per_cm": [2244, 3664], "bonded_neighbours_Å": {"Si112": "H113 1.48, O104 1.61, O132 1.64, N115 1.73", "O132": "H133 0.97, Si112 1.64"}, "bader_charges_e": {"Si112": 3.05, "O132": -1.5}, "gap_eV": {"r²SCAN+rVV10": 5.02, "HSE06-D3(BJ)": 5.85}, "band_edges_from_the_vacuum_eV": {"r²SCAN+rVV10": {"highest_filled": -6.15, "lowest_empty": -1.13}, "HSE06-D3(BJ)": {"highest_filled": -6.84, "lowest_empty": -0.99}}, "dipole_e_Å": 0.33}, {"state": "the leaving gas", "is": "a molecule of C₂H₆N", "bonded_neighbours_Å": {"N124": "C125 1.43, C123 1.43"}, "bader_charges_e": {"N124": -0.83}, "moments_muB": {"molecule": 1.0, "N124": 0.83}, "homo_lumo_gap_eV": {"r²SCAN+rVV10": 3.27, "HSE06-D3(BJ)": 4.38}}]}, "structures": {"about": "Positions in Å of the reacting groups and the atoms that hold them, with the vacuum along +z. The slab is periodic in its plane, so two bonded atoms may be printed a cell apart. The minima and saddles are r²SCAN+rVV10's.", "the path's start": "O104 4.84 11.78 14.29; Si112 4.38 11.37 15.80; H113 5.33 11.40 16.96; N115 2.63 11.33 16.08; C123 4.55 13.77 17.64; N124 4.42 13.39 16.26; C125 4.57 14.48 15.33; H126 4.43 12.91 18.29; H127 3.80 14.54 17.89; H128 5.54 14.22 17.82; H129 5.60 14.47 14.93; H130 3.91 14.34 14.47; H131 4.39 15.45 15.79; O132 4.60 9.68 15.55; H133 4.85 9.22 16.35", "the saddle": "O104 4.88 11.81 14.28; Si112 4.48 11.23 15.74; H113 5.19 11.77 16.92; N115 2.79 10.75 15.86; C123 3.83 13.95 17.54; N124 3.86 13.53 16.17; C125 4.25 14.60 15.29; H126 3.70 13.10 18.21; H127 3.01 14.66 17.69; H128 4.76 14.48 17.81; H129 5.36 14.62 15.23; H130 3.88 14.42 14.28; H131 3.92 15.58 15.64; O132 5.22 9.71 15.69; H133 6.17 9.76 15.82", "the path's end": "O104 4.95 11.82 14.27; Si112 5.07 10.93 15.61; H113 5.72 11.77 16.63; N115 3.47 10.46 16.05; C123 3.17 15.10 17.32; N124 3.20 14.96 15.90; C125 4.49 15.19 15.33; H126 2.19 14.80 17.72; H127 3.34 16.16 17.59; H128 3.96 14.52 17.81; H129 5.26 14.57 15.80; H130 4.48 15.01 14.26; H131 4.80 16.24 15.49; O132 5.93 9.55 15.38; H133 6.87 9.52 15.13"}, "notes_on_the_results": {"doubts": ["In the adsorbed complex the surface's own atoms have moments of 1.1 μB in all, where they had almost none. So an electron has already passed, or a bond has opened, and any value that counts from that state isn't from the unreacted gas."]}, "run_times": ["search for the lowest product with the learned potential PET-MAD and D3(BJ), 2 runs (133 to 141 atoms): 732 to 885 s each on 16 vCPUs (AMD EPYC).", "first guesses at the step's saddles with the learned potential PET-MAD and D3(BJ) (141 atoms): 659 s on 16 vCPUs (AMD EPYC).", "relaxations with a learned potential, and not DFT (131 atoms): 60 s on one shared H100.", "checks of the proposed structures with the learned potential PET-MAD and D3(BJ) (141 atoms): 99 s on 8 vCPUs (AMD EPYC).", "search for the step's paths with the learned potential PET-MAD and D3(BJ) (133 atoms): 4,271 s on 16 vCPUs (Intel Xeon).", "single points of a molecule or a capped cluster in HSE06-D3(BJ), ωB97M-V, r²SCAN+rVV10, in a triple-zeta basis, in PySCF, 7 runs (2 to 18 atoms): 20 to 258 s each on 8 vCPUs (AMD EPYC, Intel Xeon).", "CCSD(T) of a molecule or a capped cluster in a triple-zeta basis, with MP2 in a quadruple-zeta one, in PySCF, 4 runs (2 to 16 atoms): 14 to 183 s each on 8 vCPUs (AMD EPYC, Intel Xeon).", "CCSD(T) of a molecule or a capped cluster in a triple-zeta basis, with MP2 in a quadruple-zeta one, in PySCF, 3 runs (18 atoms): 1,172 to 1,789 s each on 16 vCPUs (AMD EPYC)."]}